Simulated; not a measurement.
{"formula": "CeSn3", "space_group": "Pm-3m", "property": "a calculation that gave no result", "of": "relaxed structure and ground state", "method": {"name": "OFR2", "program": "VASP 6.6.1", "in_general": "The crystal is relaxed with density functional theory in VASP, a plane-wave PAW code, using OFR2, a meta-GGA functional that takes the density's Laplacian in place of the orbitals' kinetic energy, with spin. DFT starts from a learned potential's guess (PET-MAD or PET-OMat) where that lies near the starting structure, and from the starting structure too where the guess goes far. A few collinear magnetic orders are tried wherever a moment survives, and the relaxation keeps the starting symmetry unless such an order lowers it. All this is at 0 K, for perfectly ordered crystals, without zero-point energy, spin–orbit coupling, a Hubbard U or long-range dispersion forces. VASP gives the energies, forces and stresses, and our own optimiser moves the atoms and the cell, with the stress corrected for the finite cutoff. In our tests 14 of 17 magnets with up to four atoms gave a result, for 4 to 38 core-hours each, and most larger ones hadn't after three hours on 16 CPUs. Its stress missed its energy's slope by enough to move the volumes of elemental H, Mn and Fe by 4 to 5%, and its forces on Zr were noisy by up to 0.08 eV/Å. Two elements that it doesn't take here converged in it to energies that seem too low by over 0.1 eV per atom, and a compound could do the same."}, "notes": ["Its times may leave out other runs that it had begun."], "structure": {"relaxed_in": null, "starting_structure": "a measured one from the Crystallography Open Database", "before_relaxation": {"space_group": "Pm-3m", "cell": {"a": 4.711}, "sites": [["Ce", "1a", 0, 0, 0], ["Sn", "3c", 0, 0.5, 0.5]]}}, "notes_on_the_results": {"notes": ["The electrons did not reach self-consistency."]}, "run_times": {"this_calculation": ["VASP, OFR2 single point (4 atoms, 54 k-points, spin-polarised, light settings): 1.8 min on 4 vCPUs (AMD EPYC).", "The learned potential PET-OMat, finite-difference Hessian to precondition DFT's relaxation (4 atoms): 16 s on 4 vCPUs (AMD EPYC).", "VASP, OFR2 relaxation, with its SCF unconverged, 2 runs (4 atoms, 256 k-points, spin-polarised): 32 to 41 min each on 16 vCPUs (AMD EPYC).", "VASP, check of an input that wasn't run, unfinished: 2 s on 16 vCPUs (AMD EPYC).", "Together these used 20 vCPU-hours."]}}